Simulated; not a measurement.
{"formula": "Rb2ThUN4", "space_group": "P2/m", "property": "effective masses", "method": {"name": "r²SCAN without spin–orbit coupling or phonons, as the bare bands' conductivity masses, averaged over each edge's carriers at 300 K", "program": "The DFT code and BoltzTraP2 26.3.1"}, "notes": ["A carrier's mass is the harmonic mean over directions.", "The distance to the next band is the least at one k-point, among the states within 0.1 eV of the edge.", "In reality an actinide's 5f bands are much changed by spin–orbit coupling and by correlation, which are left out, so the figures for any edge that is made of them are only a rough guide.", "Coordinates of k are in the reciprocal axes of the conventional cell.", "The remaining notes are on the crystal's structure and ground state.", "In our tests against measurement, r²SCAN bound U₂N₃ too strongly, by 0.12 to 0.15 eV per atom, though it had UN's formation energy right.", "The gap in r²SCAN is typically 20 to 30% too narrow, by our tests.", "With spin–orbit coupling a gap in r²SCAN is usually too narrow, so it needn't be nearer the real one than the gap without."], "caution": "Some of these results are doubtful; see the notes after them.", "structure": {"cell": {"a": 6.253, "b": 3.648, "c": 7.027, "beta": 107.17}, "sites": [["Rb", "1a", 0, 0, 0], ["Rb", "1e", 0.5, 0.5, 0], ["Th", "1f", 0, 0.5, 0.5], ["U", "1g", 0.5, 0, 0.5], ["N", "2m", 0.2532, 0, 0.6531], ["N", "2n", 0.3, 0.5, 0.3449]], "relaxed_in": "r²SCAN", "starting_structure": "a calculated one from the Alexandria database"}, "values": {"electron_mass_mₑ": 5.2, "electron_masses_by_direction_mₑ": {"along b": 3.5, "at 5° from c": 3.8, "at 5° from the normal to the bc plane": 32}, "electron_density_of_states_mass_mₑ": 6.7, "effective_density_of_conduction_states_at_300_K_per_cm3": 4.4e+20, "conduction_bottom_at": "zone-boundary point k = (0, 0, 0.5)", "distance_to_the_next_conduction_band_eV": 0.26, "hole_mass_mₑ": 1.1, "hole_masses_by_direction_mₑ": {"at 18° from [10−1]": 0.44, "along b": 2.9, "at 11° from [101]": 4.4}, "hole_density_of_states_mass_mₑ": 1.6, "effective_density_of_valence_states_at_300_K_per_cm3": 5.2e+19, "valence_top_at": "Γ", "distance_to_the_next_valence_band_eV": 0.39}, "ground_state": {"method": "r²SCAN", "program": "dft", "energy_above_hull_meV_per_atom": 1, "magnetic_order": "none"}, "notes_on_the_results": {"notes": ["HSE06 puts the conduction bottom at zone-boundary point k = (0, 0.5, 0.5), so the electrons' masses may differ from these."], "on_the_method": {"known_error": "We have no test on bands as narrow as its electrons', whose masses depend strongly on the functional, and whose real carriers often hop as small polarons."}}, "run_times": {"this_property": ["r²SCAN single point with band energies (8 atoms, 60 k-points, bands at 99 k-points): 18 s on 4 vCPUs (Intel Xeon).", "r²SCAN single point with band energies, 4 runs (8 atoms, 60 k-points): from 8 s (bands at 257 k-points) to 12 s (bands at 320 k-points) on 16 vCPUs (Intel Xeon), summing to 44 s.", "BoltzTraP2, band interpolation and Boltzmann transport (8 atoms, 6 bands, 617 irreducible k-points): 8 s on 4 vCPUs (AMD EPYC).", "Together these used 13 vCPU-minutes."]}}